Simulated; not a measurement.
{"material": "amorphous SiO₂/largely crystalline HfO₂ with an oxide layer of 75% Li and 25% Sc", "family": "dipole layers between amorphous silica and largely crystalline hafnia", "design": {"dopant": "Li", "codopant": "Sc", "share": 25}, "added_cations_1e14_per_cm2": {"Li": 5.44, "Sc": 1.81}, "method": "Learned potentials made this structure. NEP89 quenched the two films, and PET-MAD relaxed them, and then, with every mass set to 25 u, melted the middle of the stack at 5000 K, held it at 3200 K for 4.5 ps, cooled it to 1400 K in 9 ps and then to 100 K, and relaxed it. r²SCAN at 500 eV (PAW, Γ point, dipole correction) then relaxed it for up to 12 steps, towards 0.12 eV/Å. Atoms tagged 0 stayed where the potentials put them, and those tagged 2 moved as one body. The undoped stacks' and crystalline oxides' values were calculated beforehand in the DFT code, with the same PAW files. A threshold shift is the vacuum step of a blank, which is the same stack with a layer of HfO₂, less this stack's.", "check_against_measurements": "This method missed its check: for six elements, differences between mean shifts were 0.32 V off, where 0.25 was allowed and predicting no change gives 0.44. That supports a large change's direction, and not its size. The other quantities are unchecked. No measured shift was compared for Li. Measured with Sc alone, in other stacks: −0.05 V for a whole film of its oxide, with fixed charge taken out (Adachi et al., ECS Transactions 11(4), 157, 2007).", "limits": "There is no silicon channel, gate metal or fixed charge, and the layer was put at the interface by hand. The potentials have no explicit long-range electrostatics. PET-MAD's energies favour large dipoles more than r²SCAN's do, so it probably exaggerates differences between layers. The slab's free faces can set its gap. The melt's height is fixed by an assumed volume for each oxide, which the added thickness mostly repeats.", "note": "This is one small glass. Its step scatters from glass to glass by 0.6 to 1.2 V, depending on the layer, so only the mean of many is a prediction. A state's shares are as the DFT code divides it among the atoms, and another division would give other shares.", "zero_of_the_shifts": "The blank only adds HfO₂ to HfO₂, which should shift nothing, yet its vacuum step lies 0.26 ± 0.05 V from that of the stack with no layer, for an unknown cause. So the zero of these shifts is unsure by about that much, and those from the blank were mostly more negative than the measured ones.", "threshold_shift_of_all_cells_V": {"mean": -0.676, "standard_error": 0.066, "cells": 127, "mean_from_the_stack_with_no_layer": -0.414}, "r2SCAN": {"vacuum_step_hafnia_less_silica_eV": -1.137, "slab_gap_eV": 3.946, "highest_filled_state_shares": {"O": 0.93, "Si": 0.03, "Hf": 0.02, "Li": 0.02, "Sc": 0.01}, "lowest_empty_state_shares": {"O": 0.39, "Si": 0.0, "Hf": 0.61, "Li": 0.0, "Sc": 0.0}, "threshold_shift_V": -0.807, "largest_force_left_eV_per_angstrom": 0.087, "dopants": {"Li": {"effective_coordination_number": 2.99, "oxygen_bond_angstrom": 1.946, "share_of_its_oxygens_on_Si": 0.8, "share_of_its_oxygens_on_Hf": 0.47}, "Sc": {"effective_coordination_number": 6.59, "oxygen_bond_angstrom": 2.137, "share_of_its_oxygens_on_Si": 0.17, "share_of_its_oxygens_on_Hf": 0.92}}, "Si_O_Si_bridges": 41, "oxygens_on_one_Si": 14, "O_O_bonds": 0}, "structure_from_the_learned_potentials": {"cell_angstrom": [10.5, 10.5, 28.0], "elements": "O O O O O Si Si O Si Si Si Si O O O O O O Si O O O Si O Si Si O Si Si O O O O O O Si O O O O Si O O O O Si Si Si O O O Si Si Si O O O O O O O Si O O O Si O O Si Si O O Hf Hf O Hf Hf O Hf O O O O O Hf O O O O Hf O O Hf Hf Hf Hf Hf O Hf O O Hf Hf O O O O O O O O Hf O O Hf O Hf O O O O O Hf O O Hf O O O O O Hf O O O O Hf O Hf O O O Hf O Li O Li Sc Sc O O Li Li Li O O Li O", "tags": "11100010101011010011110001001100010111001110101101010011110111000111000021212112221112111112212111112221211122222222222121111112212221112112122211111111111111", "positions_angstrom": [[7.559, 0.396, 10.32], [4.018, 3.572, 12.109], [8.501, 0.618, 15.213], [3.056, 2.138, 5.4], [9.836, 2.84, 7.693], [6.588, 8.017, 8.65], [9.683, 5.154, 12.107], [6.633, 6.939, 7.446], [2.932, 8.232, 9.475], [5.746, 5.693, 6.958], [5.462, 3.421, 11.377], [9.728, 3.36, 6.139], [9.75, 9.473, 10.513], [5.971, 1.505, 15.282], [7.892, 8.933, 8.495], [6.522, 2.392, 12.054], [4.562, 0.267, 6.568], [6.863, 2.815, 7.633], [6.76, 6.298, 11.381], [1.128, 1.337, 12.13], [10.172, 3.77, 11.405], [6.685, 7.165, 10.012], [1.737, 2.535, 6.234], [1.404, 1.349, 7.31], [3.181, 6.99, 6.813], [1.105, 6.068, 10.076], [0.522, 5.616, 8.642], [4.098, 9.515, 7.434], [9.12, 7.828, 15.387], [1.819, 8.301, 12.614], [2.936, 9.624, 8.586], [5.341, 8.984, 8.323], [10.031, 4.957, 6.264], [9.052, 1.61, 12.057], [1.696, 6.51, 6.412], [10.489, 2.172, 11.427], [3.789, 8.388, 10.838], [2.207, 5.042, 10.699], [3.284, 7.019, 8.448], [5.412, 4.876, 8.319], [6.96, 0.372, 14.722], [0.332, 1.737, 9.85], [5.914, 4.947, 11.215], [1.871, 3.975, 7.002], [3.643, 6.257, 12.401], [6.883, 3.196, 6.038], [2.944, 4.817, 12.172], [0.704, 4.198, 14.415], [3.531, 8.483, 6.311], [2.027, 4.48, 13.435], [0.426, 2.668, 5.278], [3.363, 7.859, 12.347], [5.512, 3.273, 8.433], [0.095, 1.511, 8.266], [8.192, 5.683, 11.829], [6.275, 7.379, 12.454], [1.477, 7.684, 9.954], [10.496, 6.282, 11.24], [6.562, 4.777, 5.909], [7.156, 0.102, 13.038], [9.521, 6.415, 16.092], [8.721, 10.022, 9.409], [9.449, 0.382, 8.168], [4.343, 6.039, 6.233], [8.344, 2.953, 5.431], [7.53, 1.124, 11.783], [5.329, 2.758, 9.919], [4.062, 8.487, 13.659], [0.892, 5.282, 7.104], [4.426, 1.811, 6.191], [4.299, 2.592, 7.614], [5.72, 2.302, 5.343], [7.38, 1.872, 22.292], [2.412, 5.652, 17.028], [2.127, 0.729, 22.711], [0.439, 2.829, 18.587], [3.88, 1.879, 22.291], [2.085, 9.526, 19.114], [8.688, 5.683, 17.698], [2.124, 5.982, 22.719], [0.377, 3.132, 20.713], [9.127, 8.422, 22.661], [6.956, 6.766, 17.794], [10.323, 8.47, 14.523], [3.756, 2.858, 18.51], [5.632, 0.729, 22.715], [2.381, 7.108, 15.689], [0.384, 1.65, 16.953], [1.802, 7.019, 18.397], [7.208, 2.667, 18.677], [1.066, 4.585, 15.955], [0.375, 5.658, 20.904], [3.875, 7.132, 22.289], [9.307, 0.313, 17.104], [9.128, 9.79, 21.182], [5.62, 5.319, 17.184], [7.517, 8.671, 18.485], [5.581, 4.242, 19.067], [5.862, 7.715, 14.398], [9.232, 9.718, 19.071], [9.125, 5.98, 22.722], [0.376, 1.875, 22.292], [5.629, 9.794, 21.186], [7.291, 0.146, 17.654], [5.627, 5.985, 22.718], [3.719, 1.633, 16.859], [2.105, 1.73, 18.885], [2.043, 4.288, 18.787], [7.38, 0.407, 20.894], [5.627, 3.171, 22.666], [9.128, 3.167, 22.674], [2.126, 9.796, 21.183], [2.124, 8.424, 22.655], [0.376, 8.384, 20.702], [7.378, 7.13, 22.291], [0.376, 0.411, 20.896], [9.127, 4.54, 21.199], [7.387, 3.13, 20.713], [5.623, 8.425, 22.661], [5.567, 9.192, 18.973], [3.878, 8.384, 20.703], [3.74, 9.486, 17.018], [0.365, 8.352, 18.629], [5.491, 1.7, 18.642], [2.066, 0.058, 15.037], [1.798, 8.681, 14.669], [9.4, 4.354, 19.01], [7.382, 8.379, 20.704], [3.876, 5.657, 20.906], [7.352, 4.086, 17.192], [3.881, 0.41, 20.899], [5.627, 4.545, 21.196], [2.129, 3.17, 22.666], [4.211, 6.558, 17.851], [9.211, 7.186, 18.868], [8.603, 8.74, 16.656], [0.375, 7.132, 22.288], [6.194, 9.527, 15.301], [3.689, 8.321, 18.588], [9.126, 0.724, 22.712], [9.044, 1.848, 18.581], [7.379, 5.656, 20.905], [2.124, 4.543, 21.195], [3.879, 3.132, 20.709], [0.25, 8.174, 11.483], [3.945, 4.174, 16.824], [0.925, 10.481, 10.851], [5.302, 0.305, 17.018], [2.1, 0.41, 17.084], [0.296, 2.694, 14.286], [0.499, 9.527, 17.018], [7.986, 8.691, 12.707], [9.634, 1.429, 13.995], [4.489, 2.644, 15.495], [7.911, 7.706, 14.327], [10.054, 5.162, 13.667], [1.66, 1.468, 13.879], [5.598, 6.055, 15.327]]}, "structure_after_r2SCAN": {"cell_angstrom": [10.5, 10.5, 28.0], "elements": "O O O O O Si Si O Si Si Si Si O O O O O O Si O O O Si O Si Si O Si Si O O O O O O Si O O O O Si O O O O Si Si Si O O O Si Si Si O O O O O O O Si O O O Si O O Si Si O O Hf Hf O Hf Hf O Hf O O O O O Hf O O O O Hf O O Hf Hf Hf Hf Hf O Hf O O Hf Hf O O O O O O O O Hf O O Hf O Hf O O O O O Hf O O Hf O O O O O Hf O O O O Hf O Hf O O O Hf O Li O Li Sc Sc O O Li Li Li O O Li O", "tags": "11100010101011010011110001001100010111001110101101010011110111000111000021212112221112111112212111112221211122222222222121111112212221112112122211111111111111", "positions_angstrom": [[7.465, 0.538, 10.162], [3.939, 3.721, 12.163], [8.624, 0.949, 14.874], [3.056, 2.138, 5.4], [9.836, 2.84, 7.693], [6.588, 8.017, 8.65], [9.619, 5.242, 12.066], [6.633, 6.939, 7.446], [2.919, 8.24, 9.461], [5.746, 5.693, 6.958], [5.35, 3.552, 11.358], [9.728, 3.36, 6.139], [9.543, 9.531, 10.644], [6.095, 1.818, 14.996], [7.892, 8.933, 8.495], [6.473, 2.56, 11.978], [4.562, 0.267, 6.568], [6.863, 2.815, 7.633], [6.722, 6.346, 11.355], [0.958, 1.465, 12.195], [10.192, 3.906, 11.336], [6.784, 7.126, 9.952], [1.737, 2.535, 6.234], [1.404, 1.349, 7.31], [3.181, 6.99, 6.813], [1.025, 6.16, 10.081], [0.522, 5.616, 8.642], [4.098, 9.515, 7.434], [9.255, 8.322, 14.985], [1.881, 8.682, 12.473], [2.936, 9.624, 8.586], [5.341, 8.984, 8.323], [10.031, 4.957, 6.264], [8.968, 1.794, 11.835], [1.696, 6.51, 6.412], [10.44, 2.296, 11.316], [3.85, 8.383, 10.765], [2.112, 5.186, 10.816], [3.284, 7.019, 8.448], [5.412, 4.876, 8.319], [7.073, 0.658, 14.488], [0.39, 1.808, 9.816], [5.754, 5.084, 11.17], [1.871, 3.975, 7.002], [3.534, 6.452, 12.509], [6.883, 3.196, 6.038], [2.887, 4.999, 12.269], [0.618, 4.388, 14.443], [3.531, 8.483, 6.311], [2.045, 4.609, 13.592], [0.426, 2.668, 5.278], [3.38, 8.063, 12.307], [5.512, 3.273, 8.433], [0.095, 1.511, 8.266], [8.077, 5.609, 11.86], [6.242, 7.533, 12.294], [1.446, 7.749, 9.939], [10.342, 6.413, 11.17], [6.562, 4.777, 5.909], [7.126, 0.252, 12.838], [9.738, 6.945, 15.704], [8.653, 10.069, 9.401], [9.449, 0.382, 8.168], [4.343, 6.039, 6.233], [8.344, 2.953, 5.431], [7.455, 1.301, 11.612], [5.202, 2.834, 9.925], [4.149, 8.773, 13.531], [0.892, 5.282, 7.104], [4.426, 1.811, 6.191], [4.299, 2.592, 7.614], [5.72, 2.302, 5.343], [7.57, 2.316, 21.866], [2.568, 6.002, 16.731], [2.317, 1.173, 22.286], [0.621, 3.346, 18.096], [4.069, 2.323, 21.866], [2.246, 9.96, 18.676], [8.887, 6.07, 17.242], [2.314, 6.426, 22.294], [0.566, 3.576, 20.287], [9.317, 8.866, 22.235], [7.138, 7.162, 17.346], [10.392, 9.011, 14.061], [3.944, 3.26, 18.158], [5.822, 1.172, 22.289], [2.329, 7.359, 15.355], [0.598, 1.937, 16.634], [2.019, 7.417, 18.085], [7.375, 2.979, 18.276], [0.904, 4.768, 16.057], [0.564, 6.101, 20.479], [4.065, 7.576, 21.863], [9.471, 0.747, 16.745], [9.318, 10.234, 20.757], [5.802, 5.663, 16.809], [7.701, 9.049, 18.074], [5.758, 4.627, 18.654], [5.986, 8.066, 14.184], [9.453, 10.129, 18.623], [9.315, 6.424, 22.296], [0.566, 2.319, 21.866], [5.818, 10.237, 20.761], [7.484, 0.72, 17.369], [5.817, 6.428, 22.293], [3.908, 1.982, 16.55], [2.261, 2.21, 18.507], [2.289, 4.753, 18.493], [7.569, 0.851, 20.468], [5.816, 3.614, 22.241], [9.318, 3.611, 22.249], [2.316, 10.24, 20.757], [2.314, 8.867, 22.229], [0.566, 8.827, 20.276], [7.568, 7.573, 21.866], [0.566, 0.854, 20.471], [9.316, 4.983, 20.774], [7.576, 3.574, 20.287], [5.813, 8.869, 22.235], [5.744, 9.588, 18.495], [4.068, 8.828, 20.277], [3.852, 9.799, 16.603], [0.541, 8.716, 18.216], [5.619, 2.062, 18.375], [2.277, 0.521, 14.736], [1.859, 9.152, 14.574], [9.619, 4.841, 18.609], [7.572, 8.823, 20.279], [4.066, 6.1, 20.48], [7.554, 4.459, 16.819], [4.07, 0.854, 20.473], [5.817, 4.988, 20.771], [2.319, 3.614, 22.241], [4.378, 6.939, 17.406], [9.358, 7.594, 18.436], [8.752, 9.214, 16.278], [0.565, 7.575, 21.863], [6.35, 9.843, 15.186], [3.847, 8.681, 18.191], [9.316, 1.168, 22.287], [9.27, 2.324, 18.184], [7.569, 6.1, 20.48], [2.314, 4.987, 20.77], [4.069, 3.576, 20.284], [0.127, 8.237, 11.739], [4.085, 4.545, 16.435], [0.936, 10.378, 11.246], [5.447, 0.658, 16.744], [2.291, 0.799, 16.822], [0.174, 2.914, 14.246], [0.757, 9.766, 16.505], [8.085, 9.031, 12.253], [9.955, 1.396, 13.659], [4.6, 2.932, 15.115], [8.03, 8.125, 13.958], [10.069, 5.366, 13.601], [1.757, 1.96, 13.758], [5.794, 6.332, 14.949]]}, "run_times": ["melt and quench of 2 cells with the learned potential PET-MAD, 64 runs (158 atoms): 2,094 to 6,253 s each on 4 vCPUs (AMD EPYC, Intel Xeon).", "r²SCAN relaxation, 127 runs (158 atoms): 86 to 1,004 s each on 16 vCPUs (AMD EPYC, Intel Xeon).", "HSE06 single point, 4 runs (158 atoms): 359 to 595 s each on 16 vCPUs (AMD EPYC, Intel Xeon)."]}